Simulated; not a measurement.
{"material": "amorphous Ga₀.₈Zn₀.₂O₁.₄ on InP", "family": "amorphous insulators on silicon, germanium and other cubic channels", "design": {"channel": "InP", "host": "Ga", "guest": "Zn", "share": 0.2, "nitrogen": 0}, "what": "one cell of amorphous Ga₀.₈Zn₀.₂O₁.₄", "formula": "Ga44Zn11O77", "method": "Quenched from the melt with the learned potential PET-MAD, which also gave the vibrations, and relaxed with its cell in r²SCAN (our DFT code). The gap with vibrations is from one snapshot, so its difference from the gap at rest is noisy. A gap is at Γ. It passes over one filled level for every 20 anions, and up to as many empty ones that are spread over fewer than ten atoms. The optical permittivity is from r²SCAN in VASP.", "check_against_measurements": {"summary": "This method failed its check, against internal photoemission from one group on 12 channels and photoemission from seven groups on silicon. Between channels, a change in the insulator's conduction edge over the channel's valence edge was 0.68 eV off (root mean square), where 0.5 was allowed and predicting no change gives 0.70. A change of insulator was 0.69 eV off for electrons, against 0.64, and 0.87 for holes, against 0.92. Without silica, both were about twice as far off as predicting no change. Against internal photoemission, the conduction edges of insulators other than silica lay 0.5 eV too low on silicon, on average, and 0.5 eV too high on germanium. Barriers for holes were 0.7 eV too high on average, and Al₂O₃'s and HfO₂'s on silicon 0.9 to 2.3 eV too high. Nine of the alloy channels weren't compared, SiGe among them. The channel's gap, which the barrier for electrons subtracts, is unchecked, as are the density, the permittivity and the bonds.", "properties": {}}, "caveats": ["By our own rule, a cell is partly crystallised if its cations' strongest Bragg peak is over half a perfect crystal's. Glassy ones have 0.15 to 0.4 of it, and some lie between.", "The hybrid's gaps of these glasses can miss those of real films by about 2 eV either way. Silica's is 9.9 eV against a measured 8.9 (Afanas'ev and Stesmans, 2000)."], "quench_ps": 14.1, "partly_crystallised": false, "density_g_cm3": 4.669, "optical_permittivity_zz": 3.258, "gap_ev": {"r2scan": 2.421, "hse06": 3.604, "dielectric_dependent_pbe0": 4.916, "dielectric_dependent_pbe0_with_vibrations": 4.709}, "cations": {"Ga": {"anions_around": 4.227, "median_bond_angstrom": 1.865}, "Zn": {"anions_around": 3.727, "median_bond_angstrom": 1.965}}, "largest_force_left_ev_angstrom": 0.04, "structure_from_learned_potential": {"lattice_angstrom": [[12.144, 0.0, 0.0], [0.0, 12.144, 0.0], [0.0, 0.0, 12.144]], "sites_fractional": [["Ga", 0.9024, 0.9776, 0.9015], ["Ga", 0.3873, 0.635, 0.5624], ["O", 0.3352, 0.5033, 0.2414], ["O", 0.9928, 0.7447, 0.2589], ["O", 0.2759, 0.9832, 0.7949], ["O", 0.7704, 0.6261, 0.2605], ["Zn", 0.1403, 0.8413, 0.9414], ["Ga", 0.791, 0.215, 0.9658], ["Ga", 0.1007, 0.5974, 0.0018], ["O", 0.6585, 0.1364, 0.6806], ["O", 0.279, 0.3836, 0.7376], ["Ga", 0.9898, 0.1106, 0.1253], ["O", 0.2336, 0.6142, 0.0669], ["Zn", 0.8695, 0.7016, 0.1643], ["O", 0.442, 0.4147, 0.9254], ["O", 0.0056, 0.3484, 0.4853], ["Ga", 0.3112, 0.5312, 0.3842], ["O", 0.7521, 0.2967, 0.8423], ["Ga", 0.5651, 0.4326, 0.4906], ["O", 0.0091, 0.9989, 0.2406], ["O", 0.8944, 0.7948, 0.6014], ["O", 0.6884, 0.2664, 0.2555], ["O", 0.0732, 0.6791, 0.5494], ["Ga", 0.4116, 0.3518, 0.0609], ["O", 0.0891, 0.1405, 0.0101], ["O", 0.0599, 0.4841, 0.0929], ["O", 0.6572, 0.9054, 0.0618], ["Zn", 0.5067, 0.8565, 0.2302], ["Ga", 0.3457, 0.7094, 0.0611], ["O", 0.8887, 0.0137, 0.0498], ["O", 0.8919, 0.586, 0.4623], ["Zn", 0.9872, 0.3801, 0.0035], ["Ga", 0.1492, 0.4071, 0.7931], ["O", 0.5796, 0.2816, 0.4721], ["O", 0.6677, 0.8975, 0.6334], ["Ga", 0.6758, 0.1967, 0.3881], ["Zn", 0.8271, 0.312, 0.1803], ["Ga", 0.6926, 0.8002, 0.9677], ["Ga", 0.4633, 0.0357, 0.4329], ["Zn", 0.0366, 0.1726, 0.8575], ["O", 0.051, 0.4669, 0.6757], ["O", 0.2632, 0.3296, 0.0824], ["Ga", 0.9812, 0.1221, 0.6046], ["Ga", 0.4797, 0.547, 0.1954], ["O", 0.8166, 0.8553, 0.8758], ["Ga", 0.2474, 0.6457, 0.7916], ["Ga", 0.5737, 0.0099, 0.6785], ["Ga", 0.8042, 0.5149, 0.3567], ["O", 0.1603, 0.8821, 0.0993], ["Ga", 0.38, 0.3198, 0.8241], ["O", 0.781, 0.0335, 0.2495], ["Zn", 0.111, 0.9495, 0.47], ["O", 0.0221, 0.0795, 0.4657], ["O", 0.0425, 0.9438, 0.859], ["Ga", 0.9097, 0.0637, 0.3484], ["O", 0.3331, 0.8399, 0.9801], ["O", 0.9448, 0.6765, 0.7736], ["O", 0.3189, 0.1946, 0.9052], ["O", 0.6414, 0.5226, 0.8559], ["O", 0.5209, 0.4114, 0.1505], ["O", 0.0888, 0.1256, 0.7129], ["Ga", 0.8143, 0.6736, 0.5563], ["O", 0.4281, 0.5053, 0.4844], ["Ga", 0.7426, 0.4313, 0.9215], ["Ga", 0.0806, 0.8677, 0.2258], ["Zn", 0.4486, 0.8388, 0.865], ["Ga", 0.9322, 0.2875, 0.3753], ["Ga", 0.6794, 0.5098, 0.7056], ["O", 0.7985, 0.6977, 0.0217], ["O", 0.6506, 0.8285, 0.2807], ["Zn", 0.0088, 0.6877, 0.404], ["Ga", 0.3075, 0.9318, 0.1063], ["O", 0.9576, 0.1947, 0.2569], ["O", 0.4724, 0.6227, 0.0605], ["O", 0.6878, 0.1486, 0.051], ["O", 0.1565, 0.7665, 0.7862], ["O", 0.9009, 0.2449, 0.6574], ["O", 0.1735, 0.8664, 0.3539], ["Ga", 0.7089, 0.9448, 0.3498], ["O", 0.8244, 0.1866, 0.4275], ["O", 0.4459, 0.2126, 0.7422], ["O", 0.0495, 0.329, 0.8666], ["Zn", 0.2101, 0.4679, 0.1485], ["Ga", 0.79, 0.175, 0.7343], ["Ga", 0.9419, 0.5274, 0.7787], ["Zn", 0.5364, 0.2266, 0.6151], ["O", 0.469, 0.0605, 0.5808], ["O", 0.8683, 0.0368, 0.6648], ["O", 0.8854, 0.4911, 0.9142], ["O", 0.4973, 0.9818, 0.807], ["Ga", 0.6518, 0.6841, 0.3388], ["O", 0.6167, 0.0542, 0.4019], ["O", 0.0955, 0.9055, 0.6203], ["Ga", 0.0412, 0.7684, 0.672], ["O", 0.2742, 0.0857, 0.1304], ["Ga", 0.6126, 0.2761, 0.1274], ["O", 0.6685, 0.5165, 0.422], ["O", 0.4734, 0.7292, 0.6333], ["Ga", 0.3161, 0.8063, 0.3508], ["O", 0.4743, 0.2154, 0.1015], ["O", 0.1788, 0.4892, 0.435], ["O", 0.6958, 0.7401, 0.4761], ["O", 0.0248, 0.7263, 0.9943], ["Ga", 0.8154, 0.924, 0.5853], ["O", 0.4019, 0.1376, 0.3438], ["Ga", 0.6128, 0.758, 0.6053], ["O", 0.2659, 0.5955, 0.6479], ["Ga", 0.5096, 0.5945, 0.9108], ["Ga", 0.2307, 0.1875, 0.0289], ["O", 0.3126, 0.6808, 0.4338], ["O", 0.4333, 0.8923, 0.3882], ["Ga", 0.3805, 0.0871, 0.803], ["O", 0.8333, 0.4741, 0.6792], ["O", 0.8341, 0.945, 0.4354], ["O", 0.5815, 0.4237, 0.6413], ["O", 0.577, 0.7412, 0.8923], ["O", 0.4498, 0.9769, 0.1495], ["O", 0.7214, 0.3642, 0.0533], ["O", 0.3483, 0.7908, 0.1982], ["O", 0.8674, 0.122, 0.8614], ["O", 0.8807, 0.4064, 0.294], ["Ga", 0.1398, 0.9842, 0.7424], ["Ga", 0.9315, 0.3813, 0.6054], ["O", 0.1406, 0.5484, 0.8591], ["Ga", 0.4102, 0.115, 0.1993], ["Ga", 0.7423, 0.0163, 0.1056], ["O", 0.3802, 0.6597, 0.8578], ["O", 0.9093, 0.2507, 0.0561], ["Ga", 0.8997, 0.7286, 0.9099], ["O", 0.7097, 0.6533, 0.6678], ["Ga", 0.1442, 0.5463, 0.5658], ["O", 0.5149, 0.6494, 0.2943]]}, "structure_after_r2scan": {"lattice_angstrom": [[12.139, -0.182, 0.231], [-0.182, 12.17, -0.032], [0.231, -0.032, 12.091]], "sites_fractional": [["Ga", 0.9001, 0.9777, 0.9006], ["Ga", 0.3882, 0.6351, 0.5587], ["O", 0.3341, 0.5059, 0.2354], ["O", 0.9972, 0.7402, 0.2558], ["O", 0.2684, 0.9888, 0.8117], ["O", 0.7727, 0.6273, 0.2585], ["Zn", 0.142, 0.8442, 0.9382], ["Ga", 0.7888, 0.2125, 0.9687], ["Ga", 0.0984, 0.5993, 0.003], ["O", 0.6622, 0.1345, 0.677], ["O", 0.2787, 0.3773, 0.736], ["Ga", 0.9847, 0.1082, 0.1274], ["O", 0.229, 0.6182, 0.069], ["Zn", 0.8772, 0.6988, 0.1584], ["O", 0.4358, 0.4204, 0.9246], ["O", 0.0025, 0.3575, 0.4778], ["Ga", 0.3139, 0.5315, 0.3804], ["O", 0.7509, 0.2897, 0.8429], ["Ga", 0.5608, 0.432, 0.4918], ["O", 0.0049, 0.9936, 0.2393], ["O", 0.8988, 0.7986, 0.5986], ["O", 0.6818, 0.2689, 0.2556], ["O", 0.0752, 0.679, 0.5485], ["Ga", 0.4094, 0.3531, 0.062], ["O", 0.0877, 0.1378, 0.0119], ["O", 0.0554, 0.4846, 0.0941], ["O", 0.6527, 0.8972, 0.0693], ["Zn", 0.5123, 0.8648, 0.2235], ["Ga", 0.3468, 0.7099, 0.0643], ["O", 0.8846, 0.0111, 0.0505], ["O", 0.8936, 0.5878, 0.4586], ["Zn", 0.9844, 0.3801, 0.0036], ["Ga", 0.1491, 0.411, 0.7909], ["O", 0.5815, 0.2823, 0.4759], ["O", 0.668, 0.8967, 0.6354], ["Ga", 0.6763, 0.1979, 0.3884], ["Zn", 0.819, 0.3206, 0.1772], ["Ga", 0.6911, 0.7942, 0.9707], ["Ga", 0.4607, 0.0394, 0.4356], ["Zn", 0.0404, 0.1727, 0.8607], ["O", 0.0503, 0.4664, 0.6757], ["O", 0.2603, 0.3292, 0.0894], ["Ga", 0.9868, 0.1216, 0.6083], ["Ga", 0.4818, 0.5478, 0.191], ["O", 0.815, 0.8533, 0.877], ["Ga", 0.2499, 0.6488, 0.7898], ["Ga", 0.5727, 0.0089, 0.6753], ["Ga", 0.8043, 0.5179, 0.3553], ["O", 0.1644, 0.881, 0.0956], ["Ga", 0.3769, 0.3201, 0.8243], ["O", 0.78, 0.0385, 0.2509], ["Zn", 0.1102, 0.9499, 0.4682], ["O", 0.0235, 0.0776, 0.4676], ["O", 0.0379, 0.9368, 0.8563], ["Ga", 0.9127, 0.0662, 0.3514], ["O", 0.3432, 0.8377, 0.9804], ["O", 0.9466, 0.678, 0.7721], ["O", 0.3199, 0.1961, 0.9119], ["O", 0.6416, 0.5172, 0.8557], ["O", 0.5221, 0.4131, 0.1449], ["O", 0.0925, 0.1249, 0.7143], ["Ga", 0.8174, 0.6781, 0.5511], ["O", 0.4261, 0.504, 0.4816], ["Ga", 0.7407, 0.4266, 0.9168], ["Ga", 0.0815, 0.8675, 0.224], ["Zn", 0.4563, 0.8295, 0.8602], ["Ga", 0.9324, 0.2928, 0.3683], ["Ga", 0.6789, 0.509, 0.7033], ["O", 0.7961, 0.6953, 0.0219], ["O", 0.647, 0.8317, 0.2868], ["Zn", 0.018, 0.684, 0.4001], ["Ga", 0.3121, 0.9321, 0.1032], ["O", 0.9716, 0.1928, 0.2602], ["O", 0.4701, 0.6223, 0.0577], ["O", 0.6823, 0.1427, 0.0544], ["O", 0.1606, 0.7675, 0.7849], ["O", 0.9073, 0.2434, 0.6592], ["O", 0.1711, 0.8631, 0.3524], ["Ga", 0.7077, 0.9482, 0.3546], ["O", 0.8239, 0.1911, 0.4248], ["O", 0.451, 0.2126, 0.7497], ["O", 0.0516, 0.3278, 0.8686], ["Zn", 0.2059, 0.4702, 0.1464], ["Ga", 0.7919, 0.1708, 0.7362], ["Ga", 0.9394, 0.529, 0.7755], ["Zn", 0.5419, 0.2274, 0.6205], ["O", 0.4664, 0.0591, 0.5851], ["O", 0.8706, 0.0349, 0.6695], ["O", 0.8848, 0.4874, 0.9122], ["O", 0.4944, 0.9786, 0.8064], ["Ga", 0.6533, 0.6861, 0.3371], ["O", 0.6151, 0.0562, 0.4058], ["O", 0.1045, 0.906, 0.6201], ["Ga", 0.045, 0.7698, 0.6708], ["O", 0.2713, 0.0837, 0.1347], ["Ga", 0.6074, 0.2738, 0.1285], ["O", 0.6684, 0.517, 0.4245], ["O", 0.4732, 0.731, 0.6296], ["Ga", 0.315, 0.8074, 0.3508], ["O", 0.4686, 0.2173, 0.1002], ["O", 0.1768, 0.4935, 0.43], ["O", 0.7001, 0.7406, 0.4745], ["O", 0.0209, 0.7252, 0.9966], ["Ga", 0.8174, 0.9238, 0.5871], ["O", 0.4046, 0.1424, 0.3477], ["Ga", 0.6159, 0.7552, 0.6069], ["O", 0.2644, 0.5936, 0.6463], ["Ga", 0.5057, 0.5874, 0.9081], ["Ga", 0.2282, 0.1865, 0.0366], ["O", 0.3166, 0.681, 0.4319], ["O", 0.4281, 0.8992, 0.3864], ["Ga", 0.3828, 0.0858, 0.8118], ["O", 0.8312, 0.471, 0.6791], ["O", 0.8317, 0.9501, 0.437], ["O", 0.5733, 0.4272, 0.6435], ["O", 0.5812, 0.735, 0.8891], ["O", 0.4506, 0.9838, 0.1494], ["O", 0.7194, 0.3601, 0.0506], ["O", 0.352, 0.793, 0.1984], ["O", 0.8673, 0.121, 0.8636], ["O", 0.879, 0.409, 0.2896], ["Ga", 0.1414, 0.9856, 0.7439], ["Ga", 0.9307, 0.3798, 0.6039], ["O", 0.142, 0.5501, 0.8594], ["Ga", 0.4047, 0.1174, 0.203], ["Ga", 0.7376, 0.0135, 0.1094], ["O", 0.3839, 0.6576, 0.8507], ["O", 0.9049, 0.2487, 0.0605], ["Ga", 0.9004, 0.7311, 0.9095], ["O", 0.7108, 0.6525, 0.6655], ["Ga", 0.1434, 0.5479, 0.5636], ["O", 0.5183, 0.6448, 0.294]]}, "run_times": ["r²SCAN and HSE06 on the channel's crystal in our DFT code (8 atoms): 28 s on 16 vCPUs (AMD EPYC).", "melt, quench and vibrations of the glass with PET-MAD, 6 runs (132 atoms): 1,485 to 2,927 s each on 4 vCPUs (AMD EPYC, Intel Xeon).", "r²SCAN relaxation of the glass in our DFT code, 6 runs (132 atoms): 307 to 552 s each on 16 vCPUs (Intel Xeon).", "levels of the glass in our DFT code, once with HSE06 and twice with dielectric-dependent PBE0, 6 runs (132 atoms): 483 to 1,425 s each on 16 vCPUs (AMD EPYC, Intel Xeon).", "melt and quench of the insulator on the channel with PET-MAD, 10 runs (280 atoms): 836 to 1,885 s each on 16 vCPUs (AMD EPYC, Intel Xeon).", "r²SCAN relaxation of the stack in our DFT code, 10 runs (280 atoms): 402 to 756 s each on 16 vCPUs (Intel Xeon)."]}